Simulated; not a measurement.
{"formula": "ZnCm2(SO4)2(TeO3)2", "space_group": "P-1", "property": "band gap", "method": {"name": "HSE06, without phonons or spin–orbit coupling, but for the values that name the coupling", "program": "dft", "known_error": "We have no test on such magnets, and in our tests on four magnetic dioxides of actinides HSE06 missed the measured gap by 0.3 eV on average."}, "notes": ["HSE06's band edges were sought on its k-mesh, at points where the ground state's bands lie at or near their edges, and where its own levels pointed to a narrower gap. So a place that symmetry doesn't fix is usually taken from those bands, and is only rough.", "That is with the moments along c, and is only an estimate, since a magnet's band edges may be other states in the two methods.", "Coordinates of k are in the reciprocal axes of the conventional cell.", "The remaining notes are on the crystal's structure and ground state.", "Nearly all the compounds of Cm from which the hull is built are copies of like elements' compounds, so a missing competing phase is likelier than usual.", "r²SCAN can choose the wrong magnetic order, or give one to a crystal that really has none."], "values": {"band_gap_eV": 5.83, "gap_type": "indirect", "valence_top_at": "near k = (−0.14, 0.27, 0.25)", "conduction_bottom_at": "zone-boundary point k = (0.5, −0.5, 0)", "least_direct_gap_eV": 5.94, "least_direct_gap_at": "zone-boundary point k = (0.5, 0, 0.5)", "band_gap_with_spin_orbit_eV": 5.17}, "structure": {"cell": {"a": 5.328, "b": 7.966, "c": 8.228, "alpha": 64.04, "beta": 73.13, "gamma": 85.75}, "sites": [["Zn", "1a", 0, 0, 0], ["Cm", "2i", 0.0846, 0.2511, 0.5164], ["Te", "2i", 0.4828, 0.7323, 0.1556], ["S", "2i", 0.2322, 0.7516, 0.7551], ["O", "2i", 0.1005, 0.5915, 0.7615], ["O", "2i", 0.1234, 0.7746, 0.9294], ["O", "2i", 0.1822, 0.9192, 0.5902], ["O", "2i", 0.251, 0.9243, 0.1604], ["O", "2i", 0.2567, 0.5653, 0.3889], ["O", "2i", 0.2814, 0.191, 0.7556], ["O", "2i", 0.4833, 0.2715, 0.2755]], "relaxed_in": "r²SCAN", "starting_structure": "a guess, made by putting other elements into another crystal's structure, with its cell estimated from like compounds, by learned potentials and a fit to DFT's volumes"}, "ground_state": {"method": "r²SCAN", "program": "dft", "energy_above_hull_meV_per_atom": 0, "band_gap_eV": 4.46, "band_gap_with_spin_orbit_eV": 3.8, "magnetic_order": "antiferromagnetic"}, "notes_on_the_results": {"notes": ["The gap with spin–orbit coupling is HSE06's, less the 0.66 eV that the coupling takes from the gap in r²SCAN on this structure."]}, "run_times": {"this_property": ["HSE06 single point with band energies (21 atoms, 24 k-points, bands at 5 k-points, spin-polarised): 3.5 min on 16 vCPUs (AMD EPYC)."]}}